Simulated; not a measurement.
{"formula": "RbAg2SbS4", "space_group": "P3_221", "property": "relaxed structure and ground state", "method": {"name": "rVV10", "program": "VASP 6.6.1", "in_general": "The crystal is relaxed with density functional theory in VASP, a plane-wave PAW code, using rVV10, a nonlocal van der Waals functional, with spin. DFT starts from a learned potential's guess (PET-MAD or PET-OMat) where that lies near the starting structure, and from the starting structure too where the guess goes far. A few collinear magnetic orders are tried wherever a moment survives, and the relaxation keeps the starting symmetry unless such an order lowers it. All this is at 0 K, for perfectly ordered crystals, without zero-point energy, spin–orbit coupling or a Hubbard U. VASP gives the energies, forces and stresses, and our own optimiser moves the atoms and the cell, with the stress corrected for the finite cutoff."}, "values": {"volume_Å3_per_atom": 27.24, "density_g_per_cm3": 4.2, "formation_energy_eV_per_atom": -0.41, "band_gap_eV": 0.42, "least_direct_gap_eV": 0.58, "magnetic_order": "none"}, "structure": {"cell": {"a": 6.706, "c": 16.791}, "sites": [["Rb", "3a", 0.4422, 0, "2/3"], ["Ag", "6c", 0.099, 0.3743, 0.5699], ["Sb", "3b", 0.2804, 0, "1/6"], ["S", "6c", 0.0209, 0.4969, 0.9499], ["S", "6c", 0.0943, 0.7553, 0.5073]], "relaxed_in": "rVV10", "starting_structure": "a measured one from the Crystallography Open Database", "before_relaxation": {"space_group": "P3_221", "cell": {"a": 6.63, "c": 16.7}, "sites": [["Rb", "3a", 0.443, 0, "2/3"], ["Ag", "6c", 0.0979, 0.3807, 0.5705], ["Sb", "3b", 0.2782, 0, "1/6"], ["S", "6c", 0.0198, 0.4934, 0.9467], ["S", "6c", 0.0924, 0.7598, 0.5079]]}}, "measured": ["Measured at an unlisted temperature: a = 6.630 Å and c = 16.700 Å (Schimek et al., Journal of Solid State Chemistry, 1996; COD 1509707). The relaxed volume is 2.9% larger. In the measured cell, the relaxed fractional coordinates put every atom within 0.06 Å of its measured place."], "notes_on_the_results": {"notes": ["Relaxed RbAg₂SbS₄: space group P3_221, 24 atoms in the primitive cell, 27.24 Å³ per atom, 4.20 g/cm³", "Neighbours: Rb has 8 S at 3.39 to 3.52 Å. Ag has 4 S (1 at 2.49, 1 at 2.50 and 2 at 2.78 Å) [AgS₄, with angles of 88 to 151°]. Sb has 4 S at 2.40 Å [SbS₄ tetrahedron]. S1 has 1 Sb at 2.40 Å, 2 Ag at 2.50 and 2.78 Å and 2 Rb at 3.43 and 3.52 Å. S2 has 1 Sb at 2.40 Å, 2 Ag at 2.49 and 2.78 Å and 2 Rb at 3.39 and 3.47 Å. The shortest Ag–Sb distance is 3.80 Å, Ag–Ag 3.97 Å and Rb–Ag 3.99 Å.", "DFT ends in this structure both from the starting structure and from a learned potential's guess.", "Formation energy: −0.410 eV per atom, from bcc Rb (space group Im-3m), fcc Ag (space group Fm-3m), rhombohedral Sb (space group R-3m) and orthorhombic S₈ (space group Fddd).", "Magnetism: no moments survive from a start with parallel spins.", "Band gap (rVV10): 0.42 eV, indirect, from A to Γ. At their nearest, the two edges' k-points lie 0.19 Å⁻¹ apart. The least direct gap is 0.58 eV, at a point near k = (0, 0, 0.11). Here k is in the reciprocal axes of the conventional cell."]}, "run_times": {"this_calculation": ["VASP, rVV10 single point, 5 runs (24 atoms): from 3.2 min to 15 min (both of those: 9 k-points, spin-polarised, light settings) on 32 vCPUs, summing to 34 min.", "The learned potential PET-OMat, finite-difference Hessian to precondition DFT's relaxation, 2 runs (24 atoms): 14 to 16 s each on 4 vCPUs (AMD EPYC).", "VASP, rVV10 relaxation, 2 runs (24 atoms): 5.4 min (9 k-points, 4 steps) and 17 min (36 k-points, 5 steps) on 32 vCPUs (AMD EPYC).", "VASP, rVV10 single point with band energies (24 atoms, 50 k-points, bands at 84 k-points): 37 min on 32 vCPUs (AMD EPYC).", "Together these used 50 vCPU-hours."]}}